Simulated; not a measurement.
{"material": "amorphous Hf₅₄Al₄₆ oxynitride with 44% N", "family": "amorphous high-κ oxides", "design": {"base": "Hf", "second": "Al", "second_percent": 46, "third": null, "third_percent": 0, "fourth": null, "fourth_percent": 0, "nitrogen": 44}, "nominal_atomic_percent": {"Al": 18.77, "Hf": 22.03, "N": 26.05, "O": 33.15}, "method": "One cell of this glass, which learned potentials quenched from the melt and DFT then relaxed. One cell's values scatter about the glass's. Springs kept the hot anions from pairing. So fast a quench leaves more disorder than a real glass has, and the composition may really crystallise or unmix. VASP then calculated the cells in r²SCAN+rVV10 at one k-point, without spin. A cell counts as relaxed if no force is over 0.15 eV/Å. A learned potential proposes how the ions follow a strain or a field, and directions in which it slides are pinned. That can leave one cell's modulus a fifth too high. The moduli are Voigt's averages, an upper bound. Neighbours are counted within 1.32 times the cation's usual distance to its three nearest anions, and their means are over the cations. The mean bond length averages each kind of bond's median. The formation energy is from the elements' crystals and molecules, whose runs had their own cutoff and k-meshes, with no correction. The electrons' responses are plain r²SCAN's. The spectrum is of independent electrons on a finer mesh, with the empty bands raised by HSE06's shift. Tauc's line is fitted where α is 30,000 to 200,000 per cm, and no gap is given where it ends well below the cells' lowest transitions. The index is at 633 nm, from ε∞ in a finite field, with that spectrum's dispersion.", "check_against_measurements": {"summary": "Against measurements on dense films and bulk glasses of oxides and oxynitrides, this method's mean error, and its root-mean-square error in a change, were: density 1% low and 5% (45 cases); Young's modulus 18% low and 21% (29 cases); index 1% high and 3% (34 cases); dielectric constant κ 3% low and 37% (76 cases); Tauc gap 13% low and 23% (31 cases, and 1 with no value). Over amorphous materials of all sorts, they were 1% high and 2% for 50 bond lengths, and 1% high and 13% for 53 coordination numbers. No formation energy or thermal conductivity was compared.", "properties": {"density": {"bar": "met", "least_change_taken_as_resolved": "12%"}, "Young's modulus": {"bar": "missed, with an error in a change of 21% (23% among films), against a bar of 11% and 64% for predicting no change", "least_change_taken_as_resolved": "26%"}, "refractive index": {"bar": "missed, with an error in a change of 4.1% among films, against a bar of 3.5% and 19% for predicting no change", "least_change_taken_as_resolved": "7%"}, "dielectric constant κ": {"bar": "missed, with an error in a change of 37% (45% among films), against a bar of 15% and 90% for predicting no change", "least_change_taken_as_resolved": "57%"}, "Tauc gap": {"bar": "missed, with an error in a change of 23%, against a bar of 9% and 39% for predicting no change", "least_change_taken_as_resolved": "26%"}, "mean bond length": {"bar": "missed, with an error in a change of 2.7% among films, against a bar of 2% and 22% for predicting no change", "least_change_taken_as_resolved": "4%"}, "mean coordination number": {"bar": "missed, with an error in a change of 13% (15% among films), against a bar of 10% and 69% for predicting no change", "least_change_taken_as_resolved": "17%"}}}, "atoms_in_the_cell": {"Al": 19, "Hf": 21, "N": 25, "O": 33}, "density_g_per_cm3": 7.287, "youngs_modulus_gpa": 171.809, "mean_coordination": 5.2, "mean_bond_length_angstrom": 2.027, "formation_energy_ev_per_atom": -2.582, "bulk_modulus_gpa": 143.172, "shear_modulus_gpa": 66.08, "failures": [], "structure_from_the_learned_potential": {"cubic_cell_side_angstrom": 10.555, "positions_angstrom": {"Al": [[10.059, 4.315, 5.622], [3.342, 2.934, 8.248], [8.574, 2.434, 7.179], [9.73, 8.49, 9.638], [4.216, 8.755, 1.658], [3.294, 5.566, 7.937], [0.976, 8.619, 7.384], [8.775, 7.044, 6.941], [5.969, 4.887, 7.135], [10.429, 1.655, 1.079], [4.557, 0.446, 9.961], [4.015, 9.05, 4.301], [7.983, 4.774, 9.15], [4.512, 3.808, 2.452], [2.294, 0.702, 6.194], [4.923, 4.841, 10.042], [0.259, 3.788, 8.714], [10.096, 5.806, 0.518], [3.148, 7.982, 9.654]], "Hf": [[9.782, 10.361, 5.891], [1.464, 0.577, 9.254], [7.24, 2.266, 0.389], [1.24, 6.644, 5.023], [0.844, 8.722, 1.563], [7.107, 6.353, 1.977], [1.89, 0.98, 3.088], [2.829, 3.831, 4.98], [7.114, 10.284, 8.192], [6.202, 7.148, 9.447], [5.451, 2.252, 5.954], [7.077, 9.426, 0.997], [4.238, 8.52, 7.031], [7.259, 8.579, 4.304], [10.412, 4.056, 2.645], [8.338, 1.545, 3.575], [2.641, 6.192, 1.953], [5.221, 1.067, 2.754], [2.086, 3.372, 0.258], [4.734, 6.345, 4.729], [6.989, 4.316, 4.483]], "N": [[6.713, 5.295, 10.486], [6.879, 6.448, 4.237], [6.437, 0.629, 9.849], [1.086, 10.478, 7.38], [0.411, 2.193, 9.907], [2.665, 8.091, 0.825], [0.407, 0.076, 1.888], [2.074, 4.274, 8.881], [3.215, 1.708, 9.7], [8.954, 2.524, 1.727], [6.471, 2.129, 4.106], [5.753, 7.933, 0.762], [10.062, 3.455, 7.168], [7.918, 8.231, 2.365], [0.888, 4.511, 4.392], [3.454, 5.136, 3.459], [7.09, 3.421, 6.526], [5.021, 4.362, 5.415], [3.216, 2.274, 6.515], [7.454, 6.048, 7.875], [4.761, 4.094, 8.344], [4.225, 6.514, 9.421], [1.07, 5.112, 1.173], [1.205, 2.607, 2.017], [3.663, 2.292, 3.445]], "O": [[8.034, 8.859, 9.766], [8.939, 3.795, 4.211], [1.206, 7.285, 3.044], [3.806, 4.512, 0.88], [3.064, 7.665, 5.23], [2.388, 5.385, 6.325], [10.108, 7.532, 0.479], [8.842, 0.574, 7.656], [8.305, 8.657, 6.205], [10.04, 7.842, 8.07], [3.075, 9.875, 2.989], [8.708, 10.144, 4.139], [4.666, 10.394, 1.074], [5.449, 2.559, 1.291], [5.412, 8.346, 5.375], [5.649, 9.787, 3.515], [7.939, 2.988, 9.155], [3.697, 9.62, 9.066], [0.578, 9.49, 9.984], [9.869, 6.103, 5.875], [9.06, 1.623, 5.489], [4.7, 6.441, 6.897], [1.072, 0.795, 4.869], [6.082, 4.619, 2.654], [8.967, 5.463, 1.838], [2.375, 7.723, 7.999], [0.513, 8.464, 5.693], [5.97, 0.583, 6.882], [5.958, 8.623, 8.057], [3.552, 10.069, 5.79], [9.713, 5.038, 9.565], [7.214, 0.686, 1.926], [4.258, 7.593, 3.011]]}}, "structure_relaxed_by_dft": {"cubic_cell_side_angstrom": 10.541, "positions_angstrom": {"Al": [[10.039, 4.312, 5.611], [3.336, 2.947, 8.246], [8.55, 2.415, 7.187], [9.659, 8.443, 9.6], [4.209, 8.744, 1.653], [3.276, 5.583, 7.951], [0.951, 8.597, 7.396], [8.736, 7.029, 6.914], [5.935, 4.859, 7.123], [10.441, 1.649, 1.076], [4.588, 0.467, 9.933], [4.063, 9.063, 4.294], [7.975, 4.739, 9.107], [4.502, 3.808, 2.477], [2.298, 0.71, 6.198], [4.909, 4.833, 10.056], [0.263, 3.76, 8.693], [10.083, 5.758, 0.497], [3.117, 7.986, 9.656]], "Hf": [[9.769, 10.349, 5.895], [1.51, 0.523, 9.284], [7.228, 2.289, 0.396], [1.235, 6.663, 5.008], [0.747, 8.672, 1.536], [7.111, 6.343, 1.973], [1.914, 0.997, 3.107], [2.801, 3.847, 4.989], [7.115, 10.237, 8.166], [6.183, 7.117, 9.428], [5.42, 2.226, 5.915], [7.017, 9.418, 0.999], [4.201, 8.52, 7.008], [7.281, 8.565, 4.29], [10.403, 4.06, 2.644], [8.332, 1.523, 3.564], [2.661, 6.201, 1.929], [5.194, 1.045, 2.733], [2.094, 3.369, 0.258], [4.717, 6.35, 4.738], [6.986, 4.308, 4.481]], "N": [[6.719, 5.248, 10.461], [6.875, 6.448, 4.217], [6.464, 0.636, 9.819], [1.117, 10.456, 7.397], [0.459, 2.175, 9.891], [2.62, 8.13, 0.845], [0.493, 0.071, 1.859], [2.064, 4.271, 8.865], [3.25, 1.733, 9.71], [8.962, 2.518, 1.714], [6.455, 2.117, 4.078], [5.744, 7.853, 0.805], [10.041, 3.44, 7.147], [7.967, 8.226, 2.325], [0.884, 4.517, 4.394], [3.438, 5.164, 3.466], [7.062, 3.39, 6.507], [5.023, 4.366, 5.412], [3.205, 2.293, 6.51], [7.422, 6.028, 7.853], [4.74, 4.118, 8.358], [4.182, 6.511, 9.454], [1.086, 5.111, 1.154], [1.218, 2.618, 2.03], [3.679, 2.316, 3.483]], "O": [[7.962, 8.805, 9.74], [8.931, 3.755, 4.2], [1.191, 7.279, 3.035], [3.796, 4.511, 0.909], [3.052, 7.7, 5.231], [2.393, 5.412, 6.315], [10.046, 7.47, 0.428], [8.839, 0.562, 7.658], [8.26, 8.665, 6.228], [10.0, 7.807, 8.039], [3.249, 10.006, 2.977], [8.741, 10.113, 4.125], [4.769, 10.323, 1.026], [5.418, 2.55, 1.287], [5.42, 8.351, 5.372], [5.729, 9.744, 3.467], [7.943, 2.953, 9.118], [3.636, 9.643, 9.072], [0.492, 9.466, 9.962], [9.817, 6.099, 5.83], [9.024, 1.602, 5.484], [4.674, 6.45, 6.902], [1.071, 0.789, 4.872], [6.071, 4.613, 2.656], [8.964, 5.436, 1.831], [2.353, 7.705, 8.004], [0.5, 8.463, 5.698], [5.954, 0.584, 6.886], [5.889, 8.612, 8.078], [3.577, 10.099, 5.762], [9.696, 4.991, 9.537], [7.203, 0.707, 1.91], [4.207, 7.617, 3.026]]}}, "run_times": ["melt and quench on the learned potential PET-MAD-S 1.6 (with VASP's single points, to correct its pressure), 6 runs (98 to 103 atoms): 5,519 to 7,596 s each on 4 vCPUs (AMD EPYC).", "r²SCAN+rVV10 relaxation in VASP, 6 runs (98 to 103 atoms): 243 to 568 s each on 16 vCPUs (AMD EPYC, Intel Xeon).", "r²SCAN response to a field in VASP, 4 runs (98 to 103 atoms): 1,656 to 1,847 s each on 16 vCPUs (AMD EPYC).", "r²SCAN+rVV10 force constants in VASP, 4 runs (98 to 103 atoms): 664 to 1,058 s each on 16 vCPUs (AMD EPYC).", "r²SCAN+rVV10 elastic constants in VASP, 6 runs (98 to 103 atoms): 744 to 1,427 s each on 16 vCPUs (AMD EPYC, Intel Xeon).", "HSE06 levels in VASP, 4 runs (98 to 103 atoms): 150 to 257 s each on 16 vCPUs (AMD EPYC, Intel Xeon).", "r²SCAN optical spectrum in VASP, 4 runs (98 to 103 atoms): 389 to 774 s each on 16 vCPUs (AMD EPYC, Intel Xeon)."]}